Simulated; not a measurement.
{"formula": "SrLaPd2P2", "space_group": "P6_3/mmc", "property": "relaxed structure and formation energy", "method": {"name": "r²SCAN", "program": "dft", "known_error": "On compounds other than oxides and halides in our tests, it missed measured formation enthalpies by 0.06 eV per atom and volumes by 1.6% on average. Its competing phases and elements may have used any of our builds. Put on one zero, their energies agreed within 0.13 meV per atom in nine of ten, but about one magnetic run in fifty ended in another state."}, "notes": ["A learned potential took the relaxation's first steps, and DFT finished it. No distortion of lower symmetry was looked for, except any that an order of spins or orbitals brings, so the crystal may be unstable against one.", "The hull is built from a list of measured and predicted phases of these elements, in the same method. Most of those were relaxed by a learned potential and then loosely by DFT, which in a few left the potential's cell as it was.", "In our tests the cohesive energies of 22 transition metals missed by 0.4 eV per atom on average, and a compound carries its elements' errors in proportion.", "The states at the Fermi level are averaged over about 0.1 eV."], "structure": {"cell": {"a": 4.203, "c": 16.958}, "sites": [["Sr", "2a", 0, 0, 0], ["La", "2b", 0, 0, 0.25], ["Pd", "4f", "1/3", "2/3", 0.1281], ["P", "4f", "1/3", "2/3", 0.6292]], "relaxed_in": "r²SCAN", "before_relaxation": {"source": "a calculated one, made by putting other elements into a structure from the Materials Project or the Crystallography Open Database and relaxing it with the learned potential PET-OMat", "space_group": "P6_3/mmc", "cell": {"a": 4.224, "c": 17.006}, "sites": [["Sr", "2a", 0, 0, 0], ["La", "2b", 0, 0, 0.25], ["Pd", "4f", "1/3", "2/3", 0.1278], ["P", "4f", "1/3", "2/3", 0.6313]]}}, "values": {"formation_energy_eV_per_atom": -1.293, "energy_above_hull_meV_per_atom": 9, "cohesive_energy_eV_per_atom": 4.74, "band_gap_eV": 0.0, "states_at_fermi_level_per_eV_per_atom": 0.22, "unenhanced_sommerfeld_coefficient_mJ_per_K2_per_mol_of_atoms": 0.52, "density_g_per_cm3": 6.42, "volume_Å3_per_atom": 21.62, "magnetic_order": "none", "dimensions_of_bonding": 3, "is_polar": false, "nearest_neighbours_Å": {"Pd–P": 2.43, "La–P": 3.18, "Sr–Pd": 3.26}, "neighbours": {"Sr": "6 Pd at 3.26 Å and 6 P at 3.27 Å [SrP₆ octahedron, angles 80 to 100°]", "La": "6 P at 3.18 Å and 6 Pd at 3.19 Å [LaP₆ trigonal prism]", "Pd": "3 P at 2.43 Å, 3 La at 3.19 Å and 3 Sr at 3.26 Å [PdP₃ trigonal plane]", "P": "3 Pd at 2.43 Å, 3 La at 3.18 Å and 3 Sr at 3.27 Å"}, "lowest_mixture_of_other_formulas": [{"formula": "LaPdP", "space_group": "P6_3/mmc", "share_of_atoms": 0.5, "formation_energy_eV_per_atom": -1.442, "structure_is_from": "the Materials Project"}, {"formula": "SrPdP", "space_group": "P6_3/mmc", "share_of_atoms": 0.5, "formation_energy_eV_per_atom": -1.117, "structure_is_by_analogy": true}], "energy_above_that_mixture_meV_per_atom": -14}, "notes_on_the_results": {"notes": ["Through its 6 P, Sr shares faces with 2 La, edges with 6 Sr and 6 Pd, and corners with 12 La and 6 Pd. Through its 6 P, La shares faces with 2 Sr, edges with 6 La and 6 Pd, and corners with 12 Sr and 6 Pd. Through its 3 P, Pd shares edges with 3 Sr and 3 La, and corners with 3 Sr, 3 La and 6 Pd (Pd–P–Pd 120°).", "The formation energy is relative to fcc Sr (ferromagnetic in r²SCAN, unlike the real metal; the moments lower that metal by about 8 meV per Sr atom), double hcp La, fcc Pd (ferromagnetic in r²SCAN, unlike the real metal; the moments lower that metal by about 10 meV per Pd atom) and black P (measured enthalpies usually start from red P or else from white P, which lies higher).", "The crystal lies 9 meV per atom above another structure of this formula, one from Alexandria in space group P-3m1. That structure has a formation energy of −1.302 eV per atom and 21.6 Å³ per atom, and is listed with 6 atoms in its primitive cell. On its own mesh of k-points, that structure's gap is zero in r²SCAN.", "No lower state came from starting with parallel spins."]}, "run_times": {"relaxation_and_ground_state": ["The learned potential PET-MAD, first guess at the structure, which DFT may not use (12 atoms): 11 s on 4 vCPUs (AMD EPYC).", "r²SCAN single point, 5 runs (12 atoms): from 17 s (243 k-points, spin-polarised, light settings) to 22 s (54 k-points, spin-polarised) on 4 vCPUs, summing to 91 s.", "r²SCAN relaxation (12 atoms, 243 k-points, 5 steps): 9 s on 16 vCPUs (AMD EPYC).", "r²SCAN single point with band energies (12 atoms, 300 k-points, bands at 96 k-points): 10 s on 16 vCPUs (AMD EPYC).", "Together these used 12 vCPU-minutes."]}}